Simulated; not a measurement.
{"reaction": "B(OMe)3 + H2O → B(OH)(OMe)2 + MeOH", "what": "Exchange of OMe in trimethoxyborane with H2O, in the gas", "ligands": {"OMe": "methoxo", "OH": "hydroxo"}, "about": "Each species is calculated as one uncharged molecule in vacuum, in its lowest form found, whatever its form in a real solid, liquid or vapour. Molecules are chosen to fill series, and some have never been made.", "series": ["Exchange of OMe in M(OMe)3 with H2O, in the gas", "Exchange of X in BX3 with H2O, in the gas", "Exchange of OMe in B(OMe)3 with a co-reactant, in the gas"], "method": {"program": "The DFT code, in Gaussian basis sets, with all electrons and scalar relativity (X2C).", "structures": "Shapes, conformers and spins were searched with the learned potential OrbMol-v2. The lowest few of each spin were then relaxed in PBE0-D3(BJ), which also gave the harmonic vibrations. That used x2c-TZVPPall on C and H, and the energies' basis on other atoms.", "energies": "Single points on those structures, each with a search for lower electronic states, in x2c-TZVPPall (quadruple zeta from K on) with added diffuse functions, and with no counterpoise correction. Open shells are unrestricted, and so is a singlet where that lowers it. Each species has the spin that is lowest in ωB97M-V, which is the main method. ωB97M(2) is a double hybrid.", "CCSD(T)": "On restricted Hartree–Fock orbitals, in x2c-TZVPPall, plus MP2's change on going to x2c-QZVPPall with added diffuse functions. Hf to Hg instead have cc-pwCVTZ-PP and cc-pwCVQZ-PP, with core potentials. The valence is correlated, with any shells just under it, and the rest is frozen. It isn't extrapolated to a complete basis.", "thermal_terms": "An ideal gas at 1 bar, of rigid rotors with PBE0-D3(BJ)'s unscaled harmonic vibrations. The entropy of modes under about 100 cm⁻¹ is damped by Grimme's formula. Only one conformer counts, so entropies and free energies of floppy molecules are rough. All the methods share these terms, and the spin–orbit shift.", "charges_and_bond_orders": "Intrinsic charges and spin populations come from the DFT code's own form of intrinsic atomic orbitals, and bond orders are Wiberg–Mayer indices in similar orbitals.", "spin_orbit_coupling": "Only degenerate radicals' first-order lowering is counted, from their PBE0 orbitals, or for a free atom from the DFT code's built-in PBE atom."}, "check_against_measurements": "This reaction counts as unchecked, as the check had too few cases like it. On 30 measured exchange enthalpies (nearly all the mean, per ligand, of replacing all of a centre's halides, methyls or hydrides with HF or water), ωB97M-V is off by a mean of 5 kJ/mol (11%), and passes the marks that were set beforehand.", "check_of_the_search": "Of 139 random reactions that were searched again, with 2.5 times the effort and other random starts, 0 of 263 species and 2 of 32 saddles came out over 4 kJ/mol lower. The largest fall in a barrier was 41 kJ/mol (13%). The reaction enthalpies moved by a mean of 0.1 kJ/mol (0.04%). That leaves out 1 whose repeat hadn't ended.", "products_less_reactants": {"enthalpy_at_298_K_kJ_per_mol": {"ωB97M-V": 5.7, "PBE0-D3(BJ)": 3.9, "r²SCAN-D4": 4.9, "ωB97M(2)": 6.4, "CCSD(T)": 7.3}, "agreement": "The 5 values leave its sign open, as at least one is within 4 kJ/mol of zero. They span 3 kJ/mol, or 59% of ωB97M-V's.", "its_parts_kJ_per_mol": {"ωB97M-V electronic energy": 3.8, "spin–orbit shift": 0.0, "PBE0-D3(BJ) zero-point energy": 5.1, "heating to 298 K": -3.2}, "PBE0-D3(BJ)_entropy_at_298_K_J_per_mol_K": 22, "ωB97M-V_Gibbs_energy_at_1_bar_kJ_per_mol": {"298 K": -1, "500 K": -6, "700 K": -11}, "D3(BJ)_dispersion's_part_of_PBE0's_value_kJ_per_mol": 2.7}, "barrier": {"path": "One step, in the reactant's spin, in which one molecule of the co-reactant binds to the centre, and passes a hydrogen to the leaving ligand's donor atom. No other mechanism was searched, and one may be faster. Any complex of the two reactants isn't calculated here. Where a Lewis acid meets a base such as NH3 or H2O, the barrier from their complex can be higher by 100 kJ/mol or more.", "search": "It's the lowest found in 32 tries with the learned potential OrbMol-v2, refined in PBE0-D3(BJ). Only the potential's own saddle, which lies close by, was followed downhill to both sides.", "check_against_measurements": "This kind of step is unchecked, as the check had no such case. A check on 9 measured activation energies (of β-hydride elimination from alkyls of B, Al and Ga, and of the decay of SiH4, Si2H6 and GeH4) missed its marks, as only 5 gave a saddle in PBE0. With ωB97M-V added for such saddles, 9 of the same cases give one, and ωB97M-V is off by a mean of 10 kJ/mol (6.3%), and most on Si2H6, whose saddle lies under its products. Its changes between like molecules are 83% off, and too few are clear for a verdict.", "from_the_separate_reactants_to_the_saddle_without_tunnelling": {"enthalpy_at_298_K_kJ_per_mol": {"ωB97M-V": 91.2, "PBE0-D3(BJ)": 85.0, "r²SCAN-D4": 81.9, "ωB97M(2)": 95.8, "CCSD(T)": 96.6}, "agreement": "The 5 values agree on its sign. They span 15 kJ/mol, or 16% of ωB97M-V's.", "its_parts_kJ_per_mol": {"ωB97M-V electronic energy": 97.6, "spin–orbit shift": 0.0, "PBE0-D3(BJ) zero-point energy": -0.2, "heating to 298 K": -6.2}, "PBE0-D3(BJ)_entropy_at_298_K_J_per_mol_K": -145, "ωB97M-V_Gibbs_energy_at_1_bar_kJ_per_mol": {"298 K": 134, "500 K": 164, "700 K": 193}, "D3(BJ)_dispersion's_part_of_PBE0's_value_kJ_per_mol": -8.1}, "saddle_in_PBE0-D3(BJ)": {"imaginary_wavenumber_cm⁻¹": 1202, "breaking": [{"bond": "O–H", "length_Å": 1.202, "order": 0.41}, {"bond": "B–O", "length_Å": 1.581, "order": 0.63}], "forming": [{"bond": "O–H", "length_Å": 1.223, "order": 0.38}, {"bond": "B–O", "length_Å": 1.6, "order": 0.61}], "moving_hydrogen's_intrinsic_charge_e": 0.41, "centre's_intrinsic_charge_e": 0.68, "atoms_Å": "B 0.000 0.000 0.000; C 1.988 1.379 0.186; O 1.060 0.678 -0.606; H 2.708 1.849 -0.485; H 2.520 0.711 0.868; H 1.503 2.155 0.785; C -1.525 1.552 -1.414; O -1.393 0.374 -0.647; H -2.510 1.552 -1.882; H -0.749 1.623 -2.178; H -1.446 2.420 -0.757; C -1.035 -0.711 2.063; O -0.008 -0.038 1.383; H -0.848 -0.619 3.133; H -2.015 -0.279 1.839; H -1.056 -1.774 1.802; O -0.186 -1.420 -0.713; H -1.070 -0.710 -1.111; H 0.528 -1.530 -1.346"}}, "rates": {"method": "Transition-state theory for this one path, with no tunnelling or recrossing, for a free precursor molecule in 100 Pa of the co-reactant. It's capped where the step or its reverse would outrun the collisions of hard spheres 5 Å across. Where the two bind by over about 90 kJ/mol, most of the precursor can be held as their complex, and reacts more slowly than this. It's the forward rate alone, in the high-pressure limit, so a small molecule at a reactor's pressure can be far slower, and a surface far faster. The rates aren't checked against measurements, and an error of 10 kJ/mol changes one 8-fold at 300 °C. The methods share their entropies, whose error can be tenfold too, and isn't in the spread.", "200 °C": {"log10_of_the_rate_per_s": {"ωB97M-V": -7.7, "PBE0-D3(BJ)": -7.0, "r²SCAN-D4": -6.7, "ωB97M(2)": -8.2, "CCSD(T)": -8.3}, "spread_across_methods_in_powers_of_ten": 1.6, "in_ωB97M-V": {"set_by": "the saddle", "ΔH_kJ_per_mol": 91, "log10_of_the_prefactor_of_exp(−ΔH/RT)_per_s": 2.3}}, "300 °C": {"log10_of_the_rate_per_s": {"ωB97M-V": -5.9, "PBE0-D3(BJ)": -5.3, "r²SCAN-D4": -5.0, "ωB97M(2)": -6.3, "CCSD(T)": -6.4}, "spread_across_methods_in_powers_of_ten": 1.3, "in_ωB97M-V": {"set_by": "the saddle", "ΔH_kJ_per_mol": 91, "log10_of_the_prefactor_of_exp(−ΔH/RT)_per_s": 2.5}}, "400 °C": {"log10_of_the_rate_per_s": {"ωB97M-V": -4.6, "PBE0-D3(BJ)": -4.1, "r²SCAN-D4": -3.8, "ωB97M(2)": -4.9, "CCSD(T)": -5.0}, "spread_across_methods_in_powers_of_ten": 1.1, "in_ωB97M-V": {"set_by": "the saddle", "ΔH_kJ_per_mol": 92, "log10_of_the_prefactor_of_exp(−ΔH/RT)_per_s": 2.6}}}, "species": [{"species": "B(OMe)3", "name": "trimethoxyborane", "formula": "C3H9BO3", "spin": "singlet", "starts_relaxed": {"by the learned potential": 32, "by DFT, until clearly higher": 1}, "in_PBE0-D3(BJ)": {"bonds_to_the_centre": [{"ligand": "OMe", "count": 3, "distances_Å": {"B–O": 1.363}, "bond_order": 1.07, "relaxed_force_constant_N_per_m": 614, "ligand's_intrinsic_charge_e": -0.23}], "angles_degrees": {"O–B–O": [120]}, "centre's_charge_e": {"intrinsic": 0.69, "Bader": 2.38}, "dipole_moment_D": 0.0, "highest_filled_level_eV": -8.16, "orbital_gap_eV": 8.04, "zero_point_energy_kJ_per_mol": 350.1, "entropy_at_298_K_J_per_mol_K": 385, "strongest_harmonic_infrared_bands_[cm⁻¹,km/mol]": [[1087, 145], [1401, 933], [1523, 441], [3042, 162], [3111, 87]], "atoms_Å": "B 0.000 0.000 0.000; C 2.308 0.672 0.019; O 1.034 0.664 -0.589; H 2.973 1.254 -0.617; H 2.704 -0.341 0.121; H 2.270 1.127 1.011; C -1.433 0.675 -1.808; O -1.229 -0.006 -0.588; H -2.476 0.538 -2.091; H -0.791 0.276 -2.596; H -1.227 1.743 -1.704; C -0.875 -1.346 1.789; O 0.195 -0.658 1.177; H -0.497 -1.791 2.709; H -1.696 -0.668 2.029; H -1.259 -2.136 1.140"}}, {"species": "H2O", "name": "water", "formula": "H2O", "smiles": "O", "spin": "singlet"}, {"species": "B(OH)(OMe)2", "name": "hydroxydimethoxyborane", "formula": "C2H7BO3", "spin": "singlet", "starts_relaxed": {"by the learned potential": 32, "by DFT, until clearly higher": 1}, "in_PBE0-D3(BJ)": {"bonds_to_the_centre": [{"ligand": "OH", "count": 1, "distances_Å": {"B–O": 1.368}, "bond_order": 1.09, "relaxed_force_constant_N_per_m": 609, "ligand's_intrinsic_charge_e": -0.24}, {"ligand": "OMe", "count": 2, "distances_Å": {"B–O": 1.364}, "bond_order": 1.07, "relaxed_force_constant_N_per_m": 615, "ligand's_intrinsic_charge_e": -0.24}], "angles_degrees": {"O–B–O": [119, 120]}, "centre's_charge_e": {"intrinsic": 0.71, "Bader": 2.38}, "dipole_moment_D": 0.26, "highest_filled_level_eV": -8.21, "orbital_gap_eV": 8.04, "zero_point_energy_kJ_per_mol": 276.7, "entropy_at_298_K_J_per_mol_K": 357, "strongest_harmonic_infrared_bands_[cm⁻¹,km/mol]": [[977, 183], [1413, 542], [1422, 262], [1502, 109], [1533, 276]], "atoms_Å": "B 0.000 0.000 0.000; O 1.038 -0.601 -0.659; H 1.591 -1.102 -0.059; C -1.189 0.442 2.045; O -0.124 -0.170 1.347; H -1.093 0.171 3.095; H -2.155 0.099 1.671; H -1.148 1.530 1.950; C -0.768 0.935 -2.076; O -0.900 0.760 -0.680; H -0.820 -0.021 -2.600; H -1.589 1.571 -2.406; H 0.181 1.415 -2.325"}}, {"species": "MeOH", "name": "methanol", "formula": "CH4O", "smiles": "CO", "spin": "singlet"}], "run_times": ["search over shapes, conformers and spins, with the learned potential OrbMol-v2, 4 runs (3 to 16 atoms): 13 to 85 s each on 4 vCPUs (AMD EPYC).", "PBE0-D3(BJ) relaxations and vibrations, in the DFT code (16 atoms): 41 s on 8 vCPUs (AMD EPYC).", "single points in four functionals, with PBE0's charges and bond orders, in the DFT code, 2 runs (16 to 19 atoms): 39 to 49 s each on 8 vCPUs (AMD EPYC).", "PBE0-D3(BJ) relaxations and vibrations, in the DFT code, 3 runs (3 to 13 atoms): 7 to 31 s each on 4 vCPUs (AMD EPYC).", "single points in four functionals, with PBE0's charges and bond orders, in the DFT code, 3 runs (3 to 13 atoms): 13 to 49 s each on 4 vCPUs (AMD EPYC).", "CCSD(T) in a triple-zeta basis, and MP2 in a quadruple-zeta one, in the DFT code, 3 runs (13 to 19 atoms): 27 to 184 s each on 16 vCPUs (AMD EPYC).", "CCSD(T) in a triple-zeta basis, and MP2 in a quadruple-zeta one, in the DFT code, 2 runs (3 to 6 atoms): 3 to 5 s each on 4 vCPUs (AMD EPYC).", "search for the saddle point, with the learned potential OrbMol-v2 (19 atoms): 165 s on 4 vCPUs (Intel Xeon).", "PBE0-D3(BJ) saddle search and vibrations, in the DFT code (19 atoms): 43 s on 8 vCPUs (AMD EPYC)."]}